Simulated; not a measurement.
{"capacitor": "A film of wurtzite Al₀.₆₇Sc₀.₃₃N (0001), 8 cation planes thick, at the polar bulk's lattice, on Pt(111) and under W-ended WN(0001)", "model": "It's a periodic stack at 0 K, which starts as one domain with abrupt, coherent interfaces, though the search may move their outermost anions. The two electrodes' slabs touch across the cell's boundary, which shorts the capacitor. The cell's area is 27.6 Å², each plane has 3 of the film's cations, and the electrodes are strained onto it. The alloy is one ordered arrangement, with the same composition in every layer, and its rarer cations in zigzag chains of neighbours across the film, so its gap can differ from a random alloy's. Unless a change is named, the film starts stoichiometric, in whole bilayers. Polarisation is counted from the flat, layered form's, so it points to the metal-polar face.", "method": "Plane-wave PAW DFT in VASP 6.6.1 at 520 eV, with 6 irreducible k-points, Gaussian smearing of 0.15 eV and no spin. For each face the learned potential PET-MAD proposed structures, from a basin-hopping search of the registry and the outermost atoms' places, at one orientation of the electrode. Where it found several low ones, they were ranked by three DFT steps each, in a film of 6 cation planes whose middle was held as in the bulk. PET-MAD alone chose the two electrodes' registry on each other. The whole stack's atoms and its third cell vector were then relaxed in r²SCAN+rVV10, with PET-MAD proposing the steps. Every other method is a single point on that structure. A barrier is the distance from the Fermi level to the film's band edge, extrapolated to its outermost cations along the straight line of the electrostatic potential at its middle's atoms, whose slope is the field. In a polar (001) fluorite that line is fitted with a tail from each face, which falls to 31% a plane, so its field is the one that the middle would have without the faces' distortions. r²SCAN+rVV10's edges are those of a crystal that repeats the film's middle, on a Γ-centred mesh and without spin–orbit coupling. Each other method's edges are those, moved by its difference from r²SCAN+rVV10 in the bulk. r²SCAN+rVV10, PBEsol, LDA and RPBE, whose gaps are too small, are each self-consistent in the whole stack, as is TASK, whose gap is wider. The values with HSE06's edges keep r²SCAN+rVV10's potential and Fermi level in the stack. The polarisation is the Berry phase of the crystal that repeats the middle, and the displacement field adds the electrons' response to the film's field, by PBEsol's optical permittivity. A layer's offset is null where it lacks a fifth or more of the bulk's anions. A contact is a pair within 1.2 times the sum of its covalent radii, and isn't a bond where anions lie between two metals.", "known_errors": "These ideal interfaces miss our marks against measured ones, which are rough, oxidised and full of defects. Our 52 barriers with HSE06's edges are a mean of 0.6 eV (28%) off, counting three that we couldn't calculate as wholly wrong, and their changes between electrodes 0.47 eV (94%), with 71% of signs right. In GaN the Fermi level always came out too near the valence band, by up to 1.2 eV. In our own tests, HSE06 in the whole stack differed from its edges alone by a mean of 0.15 eV, and by up to 0.7 (25%). An electrode twice as thick moved two stacks' barriers by up to 0.07 eV (3%), and Quantum ESPRESSO matched VASP's PBEsol barriers to a mean of 0.01 eV (under 1%). The barriers' changes on switching also miss our mark. Eight are a mean of 0.7 eV (130%) from measured ones, which is worse than guessing no change. SrRuO₃'s screening length on BaTiO₃ is 2.1 and 3.4 times two measured ones. An electrode twice as thick moved two stacks' changes by 0.05 eV (14 and 10%). The four built-in voltages that we checked against measurements were a mean of 1.3 V (about 190%) off, and two had the wrong sign. These energies have no measured values to be checked against. Faces of nearly the same energy can have very different barriers, and the search can miss a lower one. Between HfO₂, Hf₀.₅Zr₀.₅O₂ and ZrO₂ on one electrode, beyond the usual shift between those films, 30% of the barriers differed by over 0.25 eV (14% of their mean), and the worst by 2.5 eV, which can reverse the change on switching. So such a difference may come from the face that was found, and not from the film or electrode.", "the_film's_bulk": {"lattice": "stress-free", "atoms_in_its_cell": 12, "that_cell's_r²SCAN+rVV10_edges_A": [5.636, 5.657, 4.96], "angles_deg": [90.0, 90.0, 119.9], "gaps_eV": {"r²SCAN+rVV10": 3.28, "PBEsol": 2.8, "LDA": 2.75, "RPBE": 2.94, "TASK": 3.93, "HSE06": 4.2}, "the_polar_phase's_r²SCAN+rVV10_polarisation_across_the_film_uC_per_cm2": 106.3, "its_PBEsol_optical_permittivity": 5.7}, "the_bottom_electrode": {"crystal": "fcc Pt", "face": "Pt(111)", "r²SCAN+rVV10_bulk_a_b_c_A": [3.935, 3.935, 3.935], "principal_strains_to_fit_the_film_percent": [1.8, 1.3], "atomic_planes": 5, "atoms_in_its_first_plane": {"Pt": 4}}, "the_top_electrode": {"crystal": "NiAs-type WN", "face": "W-ended WN(0001)", "r²SCAN+rVV10_bulk_a_b_c_A": [2.826, 2.826, 5.783], "principal_strains_to_fit_the_film_percent": [0.2, -0.3], "atomic_planes": 9, "atoms_in_its_first_plane": {"W": 4}}, "on_switching": {"about": "Each polarity has its own lowest interfaces, so these include any change in their bonding or registry, which a real electrode may not follow. The effective screening length is ε₀ times the barrier's change over the displacement field's, and is negative where that bonding outweighs the imperfect screening.", "the_bottom_electrode": {"electron_barrier_with_the_polarisation_pointing_away_less_towards_it_eV": {"r²SCAN+rVV10": -0.43, "PBEsol": -0.41, "LDA": -0.39, "RPBE": -0.41, "TASK": -0.43, "the_methods_agree_in_sign": "yes", "PBEsol_on_a_finer_k-mesh": -0.4, "r²SCAN+rVV10_with_spin": -0.42}, "r²SCAN+rVV10_effective_screening_length_A": -0.017}, "the_top_electrode": {"electron_barrier_with_the_polarisation_pointing_away_less_towards_it_eV": {"r²SCAN+rVV10": -0.74, "PBEsol": -0.66, "LDA": -0.63, "RPBE": -0.69, "TASK": -0.82, "the_methods_agree_in_sign": "yes", "PBEsol_on_a_finer_k-mesh": -0.66, "r²SCAN+rVV10_with_spin": -0.78}, "r²SCAN+rVV10_effective_screening_length_A": -0.03}, "built-in_voltage_as_the_top's_electron_barrier_less_the_bottom's_interpolated_to_no_displacement_field_V": {"r²SCAN+rVV10": -0.86, "PBEsol": -0.8, "LDA": -0.79, "RPBE": -0.79, "TASK": -0.99, "the_methods_agree_in_sign": "yes"}, "mean_of_the_two_electron_barriers_upwards_less_downwards_eV": {"r²SCAN+rVV10": 0.16, "PBEsol": 0.12, "LDA": 0.12, "RPBE": 0.14, "TASK": 0.2, "the_methods_agree_in_sign": "yes"}, "energy_polarised_upwards_less_downwards_J_per_m2": {"r²SCAN+rVV10": 1.97, "PBEsol": 2.09, "LDA": 2.13, "RPBE": 1.97, "the_methods_agree_in_sign": "yes", "PBEsol_on_a_finer_k-mesh": 2.11, "r²SCAN+rVV10_with_spin": 1.96}, "r²SCAN+rVV10_voltage_on_the_top_electrode_that_would_make_both_equally_stable_to_first_order_V": -0.89}, "polarised_upwards": {"outcome": "It stays polar, with 98% of the bulk's polarisation across its middle.", "between_the_outermost_cation_planes_A": 17.39, "barriers_at_the_bottom_and_top_eV": {"HSE06's edges on r²SCAN+rVV10's line-up": {"for_electrons": [2.15, 1.84], "for_holes": [2.0, 2.31]}, "r²SCAN+rVV10": {"for_electrons": [1.81, 1.5], "for_holes": [1.42, 1.74]}, "PBEsol": {"for_electrons": [1.5, 1.21], "for_holes": [1.25, 1.54]}, "LDA": {"for_electrons": [1.47, 1.16], "for_holes": [1.23, 1.54]}, "RPBE": {"for_electrons": [1.6, 1.32], "for_holes": [1.29, 1.57]}, "TASK": {"for_electrons": [2.29, 1.9], "for_holes": [1.58, 1.98]}, "PBEsol_on_a_finer_k-mesh": {"for_electrons": [1.51, 1.19], "for_holes": [1.24, 1.55]}, "r²SCAN+rVV10_with_spin": {"for_electrons": [1.81, 1.51], "for_holes": [1.42, 1.73]}}, "upward_field_in_the_film_MV_per_cm": {"r²SCAN+rVV10": -1.8, "PBEsol": -1.7, "LDA": -1.8, "RPBE": -1.6, "TASK": -2.3}, "r²SCAN+rVV10_in_the_middle": {"upward_polarisation_of_its_structure_at_no_field_uC_per_cm2": 104.5, "upward_displacement_field_uC_per_cm2": 103.6, "strain_across_the_film_percent": -0.3}, "r²SCAN+rVV10_cation_planes_from_the_bottom": {"height_A": [0.0, 2.5, 4.98, 7.45, 9.93, 12.4, 14.88, 17.39], "cations'_offset_above_their_layer's_anions_A": [0.42, 0.5, 0.49, 0.49, 0.49, 0.49, 0.49, 0.53], "that_offset_in_the_bulk_A": [0.5, 0.5, 0.5, 0.5, 0.5, 0.5, 0.5, 0.5], "states_at_the_Fermi_level_per_eV_and_cation": [0.021, 0.0034, 0.00037, 0.00012, 0.00038, 0.0019, 0.014, 0.079], "cations'_mean_Bader_charge_e": [2.23, 2.23, 2.23, 2.23, 2.23, 2.23, 2.23, 2.1]}, "r²SCAN+rVV10_interfaces": {"bottom": {"outermost_cations_to_the_electrode's_first_plane_A": 2.57, "that_plane's_buckling_A": 0.4, "outermost_non-metals'_heights_beyond_those_cations_A": {"N": [0.29, 0.49, 0.49]}, "contacts_from_the_film_to_the_electrode": [{"pair": "N–Pt", "per_nm2": 10.9, "shortest_and_mean_A": [2.09, 2.12]}, {"pair": "Sc–Pt", "per_nm2": 14.5, "shortest_and_mean_A": [2.66, 3.31]}, {"pair": "Al–Pt", "per_nm2": 21.7, "shortest_and_mean_A": [3.01, 3.04]}], "Bader_charge_of_the_electrode's_nearer_half_e_per_nm2": 0.48, "outermost_non-metals'_mean_Bader_charges_e": {"N": -1.83}, "search": "PET-MAD relaxed 192 structures, and DFT tried 4. In J/m² over the chosen one they had 0.00, 0.01, 0.24, 0.23 in r²SCAN+rVV10, roughly, and 0.00, 0.07, 0.19, 0.21 on PET-MAD."}, "top": {"outermost_cations_to_the_electrode's_first_plane_A": 2.58, "that_plane's_buckling_A": 0.24, "outermost_non-metals'_heights_beyond_those_cations_A": {"N": [-0.59, -0.59, -0.42]}, "contacts_from_the_film_to_the_electrode": [{"pair": "Sc–W", "per_nm2": 25.3, "shortest_and_mean_A": [2.78, 3.68]}, {"pair": "Al–W", "per_nm2": 21.7, "shortest_and_mean_A": [2.92, 3.0]}], "Bader_charge_of_the_electrode's_nearer_half_e_per_nm2": -3.75, "outermost_non-metals'_mean_Bader_charges_e": {"N": -2.21}, "search": "PET-MAD relaxed 192 structures, and DFT tried 3. In J/m² over the chosen one they had 0.00, 0.64, 0.97 in r²SCAN+rVV10, roughly, and 0.00, 0.03, 0.29 on PET-MAD."}}, "r²SCAN+rVV10_structure": {"formula": "N40Sc8Al16W20Pt20", "cell_A": [[5.636, 0.0, 0.0], [-2.818, 4.905, 0.0], [-0.748, -0.044, 45.25]], "only_these_atoms_are_printed": "those from 0.7 Å inside the outermost cations' planes to 3.7 Å outside", "atoms_x_y_z_A": "Pt 5.61 0.01 -2.82; Pt 4.30 2.33 -2.51; Pt 1.48 2.59 -2.51; Pt -0.19 4.89 -2.42; N -1.06 1.85 -0.49; N 1.75 3.06 -0.49; N 2.11 0.01 -0.29; Sc 5.59 0.01 -0.17; Al 2.83 1.68 0.08; Al 0.01 3.24 0.09; N 0.10 3.10 16.80; N 2.92 1.80 16.80; N 5.44 0.00 16.97; Sc 1.92 0.00 17.35; Al -0.94 1.68 17.41; Al 1.88 3.23 17.41; W 2.13 4.87 19.87; W 3.42 2.40 19.94; W 0.67 2.47 19.97; W -0.73 4.89 20.12"}}, "polarised_downwards": {"outcome": "It stays polar, with 107% of the bulk's polarisation across its middle.", "between_the_outermost_cation_planes_A": 17.53, "barriers_at_the_bottom_and_top_eV": {"HSE06's edges on r²SCAN+rVV10's line-up": {"for_electrons": [2.58, 1.09], "for_holes": [1.74, 3.23]}, "r²SCAN+rVV10": {"for_electrons": [2.24, 0.75], "for_holes": [1.17, 2.66]}, "PBEsol": {"for_electrons": [1.92, 0.55], "for_holes": [1.01, 2.38]}, "LDA": {"for_electrons": [1.86, 0.53], "for_holes": [1.01, 2.35]}, "RPBE": {"for_electrons": [2.01, 0.63], "for_holes": [1.05, 2.43]}, "TASK": {"for_electrons": [2.73, 1.07], "for_holes": [1.33, 2.98]}, "PBEsol_on_a_finer_k-mesh": {"for_electrons": [1.9, 0.53], "for_holes": [1.02, 2.39]}, "r²SCAN+rVV10_with_spin": {"for_electrons": [2.23, 0.73], "for_holes": [1.18, 2.68]}}, "upward_field_in_the_film_MV_per_cm": {"r²SCAN+rVV10": -8.5, "PBEsol": -7.8, "LDA": -7.6, "RPBE": -7.9, "TASK": -9.4}, "r²SCAN+rVV10_in_the_middle": {"upward_polarisation_of_its_structure_at_no_field_uC_per_cm2": -114.0, "upward_displacement_field_uC_per_cm2": -118.3, "strain_across_the_film_percent": 1.0}, "r²SCAN+rVV10_cation_planes_from_the_bottom": {"height_A": [0.0, 2.56, 5.06, 7.55, 10.06, 12.57, 15.06, 17.53], "cations'_offset_above_their_layer's_anions_A": [-0.6, -0.55, -0.54, -0.55, -0.55, -0.54, -0.53, -0.6], "that_offset_in_the_bulk_A": [-0.5, -0.5, -0.5, -0.5, -0.5, -0.5, -0.5, -0.5], "states_at_the_Fermi_level_per_eV_and_cation": [0.021, 0.011, 0.00055, 0.00026, 6.4e-05, 0.00056, 0.0048, 0.046], "cations'_mean_Bader_charge_e": [2.18, 2.23, 2.23, 2.22, 2.22, 2.23, 2.23, 2.17]}, "r²SCAN+rVV10_interfaces": {"bottom": {"outermost_cations_to_the_electrode's_first_plane_A": 2.41, "that_plane's_buckling_A": 0.1, "outermost_non-metals'_heights_beyond_those_cations_A": {"N": [-0.65, -0.65, -0.5]}, "contacts_from_the_film_to_the_electrode": [{"pair": "Al–Pt", "per_nm2": 10.9, "shortest_and_mean_A": [2.51, 2.71]}, {"pair": "Sc–Pt", "per_nm2": 14.5, "shortest_and_mean_A": [2.68, 3.11]}], "Bader_charge_of_the_electrode's_nearer_half_e_per_nm2": -5.54, "outermost_non-metals'_mean_Bader_charges_e": {"N": -2.18}, "search": "PET-MAD relaxed 192 structures, and DFT tried 4. In J/m² over the chosen one they had 0.00, 0.02, 0.01, 0.26 in r²SCAN+rVV10, roughly, and 0.00, 0.01, 0.03, 0.30 on PET-MAD."}, "top": {"outermost_cations_to_the_electrode's_first_plane_A": 2.46, "that_plane's_buckling_A": 0.08, "outermost_non-metals'_heights_beyond_those_cations_A": {"N": [0.14, 0.8, 0.86]}, "contacts_from_the_film_to_the_electrode": [{"pair": "N–W", "per_nm2": 25.3, "shortest_and_mean_A": [2.24, 2.31]}, {"pair": "Al–W", "per_nm2": 14.5, "shortest_and_mean_A": [2.63, 2.85]}, {"pair": "Sc–W", "per_nm2": 14.5, "shortest_and_mean_A": [2.71, 3.18]}], "Bader_charge_of_the_electrode's_nearer_half_e_per_nm2": 3.64, "outermost_non-metals'_mean_Bader_charges_e": {"N": -1.99}, "search": "PET-MAD relaxed 192 structures, and DFT tried 2. In J/m² over the chosen one they had 0.00, 0.32 in r²SCAN+rVV10, roughly, and 0.00, 0.29 on PET-MAD."}}, "r²SCAN+rVV10_structure": {"formula": "N40Sc8Al16Pt20W20", "cell_A": [[5.636, 0.0, 0.0], [-2.818, 4.905, 0.0], [-0.09, 2.613, 45.139]], "only_these_atoms_are_printed": "those from 0.7 Å inside the outermost cations' planes to 3.7 Å outside", "atoms_x_y_z_A": "Pt -0.21 4.77 -2.47; Pt 2.63 4.77 -2.40; Pt 1.21 2.31 -2.39; Pt 4.04 2.34 -2.37; Sc 3.72 0.03 -0.03; Al -1.85 3.25 0.00; Al 0.96 1.69 0.03; N 0.17 0.02 0.50; N 2.75 1.79 0.65; N -0.06 3.17 0.65; Sc 0.12 0.02 17.50; Al 2.93 1.67 17.54; Al 0.08 3.29 17.56; N 3.72 0.02 17.67; N -1.69 3.19 18.33; N 1.15 1.74 18.39; W 3.89 0.02 19.94; W 2.54 2.53 20.00; W -0.26 2.39 20.01; W 1.11 0.09 20.02"}}, "run_times": ["r²SCAN+rVV10 relaxation of the film's bulk crystal in VASP (12 atoms): 1,844 s on 32 vCPUs (AMD EPYC).", "r²SCAN+rVV10, PBEsol, LDA, RPBE, TASK band edges of the film's bulk crystal in VASP (12 atoms): 82 s on 32 vCPUs (Intel Xeon).", "HSE06 band edges of the film's bulk crystal in VASP (12 atoms): 927 s on 32 vCPUs (AMD EPYC).", "r²SCAN+rVV10 Berry phases and PBEsol optical permittivity of the film's bulk crystal in VASP (12 atoms): 672 s on 32 vCPUs (AMD EPYC).", "r²SCAN+rVV10 relaxation of an electrode's bulk crystal in VASP, 2 runs (4 atoms): 289 to 309 s each on 16 vCPUs (AMD EPYC, Intel Xeon).", "search for an interface's structure with the learned potential PET-MAD, 4 runs (44 to 60 atoms): 231 to 305 s each on 32 vCPUs (AMD EPYC, Intel Xeon).", "first relaxation of a capacitor with the learned potential PET-MAD, 13 runs (56 to 104 atoms): 15 to 28 s each on 8 vCPUs (AMD EPYC, Intel Xeon).", "r²SCAN+rVV10 relaxation of a capacitor in VASP, with steps from PET-MAD, 16 runs (56 to 104 atoms): 666 to 6,234 s each on 32 vCPUs (AMD EPYC, Intel Xeon).", "search for the contact between two electrodes with the learned potential PET-MAD (56 atoms): 51 s on 32 vCPUs (AMD EPYC).", "r²SCAN+rVV10 single point of a capacitor in VASP, with Bader charges by critic2, 2 runs (104 atoms): 1,319 to 1,653 s each on 32 vCPUs (AMD EPYC).", "PBEsol, LDA, RPBE single points of a capacitor in VASP, 2 runs (104 atoms): 1,022 to 1,376 s each on 32 vCPUs (AMD EPYC).", "PBEsol single point of a capacitor in VASP, 2 runs (104 atoms): 1,118 to 1,142 s each on 32 vCPUs (AMD EPYC, Intel Xeon).", "r²SCAN+rVV10 single point of a capacitor with spin in VASP, 2 runs (104 atoms): 2,605 to 3,198 s each on 32 vCPUs (AMD EPYC, Intel Xeon).", "TASK single point of a capacitor in VASP, 2 runs (104 atoms): 1,063 to 1,281 s each on 32 vCPUs (AMD EPYC).", "r²SCAN+rVV10 band edges and Berry phase of a crystal that repeats the film's middle in VASP, 2 runs (12 atoms): 129 to 164 s each on 32 vCPUs (AMD EPYC)."]}